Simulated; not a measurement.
{"subject": "A step of wet etching: the Si–N bond of Si(NH₂)₂(OH)–NHSiH₃, attacked in water by F⁻, with 2 further water molecules", "context": "The cluster is a free molecule that stands for one site of silicon nitride, with no lattice to hold it. The etchant is met in ammonium fluoride and buffered HF. Clusters and etchants are crossed systematically, so this needn't be a workable etch, and one step's rate isn't a film's etch rate.", "cluster_smiles": "N[Si:1](N)(O)[NH:2][SiH3]", "etchant_smiles": "[F-:3]", "numbered_atoms": "1 is the centre, 2 leaves it, and 3 or an atom like it attacks. Protons on N, O, S and halogens are free to move, so the names are of the starting forms.", "total_charge": -1, "method": {"search": "A learned potential (OrbMol-v2), with a correction for the solvent that we fitted to DFT, searched at random for the complexes, intermediates and saddles, with protons passing directly or by way of the other molecules. It kept only paths on which the named etchant breaks the named bond, though a water may bind the centre too, and which leave the cluster's other bonds whole. So an attack by another of the molecules, on another bond or on a capping group may be faster. Most of that search ran on a quicker network that we taught to copy the potential, which then refined the lowest. All structures are closed shells, so no path by way of radicals, or of the solid's own electrons and holes, was searched.", "structures_and_vibrations": "B3LYP-D4 in PySCF, in a C-PCM continuum of water with SMD's radii (but at least 2 Å for metals), then converged the lowest candidates, followed each saddle downhill to both its ends by relaxations in short steps, and gave the vibrations, by differences of its forces. Its basis is def2-SVP on H to F, and def2-TZVP on heavier atoms without the main groups' f functions, with diffuse functions on N, chalcogens and halogens. Every structure, vibration and energy here is from DFT or beyond. ", "energies": "Final energies are single points by PySCF, in the def2-TZVPD basis with density fitting, in SMD's continuum of water at 25 °C, with SMD18's radii for Br and I and at least 2 Å for each metal. Elements past Kr have def2's scalar-relativistic core potentials, and there is no other relativity, no spin–orbit coupling and no counterpoise correction. The second continuum is C-PCM, with 1.2 times the van der Waals radii (1.32 Å for H, and at least 2.4 Å for metals) and no surface tensions. The values in a vacuum are on the same structures. There most ions with two or more negative charges don't bind their last electrons, which only the basis holds in. CCSD(T) is a composite estimate of its basis limit in a vacuum, with ωB97M-V's solvation energy added: Hartree–Fock in quadruple zeta, MP2's correlation extrapolated from triple and quadruple zeta (both by PySCF), and Psi4's DLPNO-CCSD(T) less its local MP2 in triple zeta, with its normal cut-offs, but for a tight one on pairs and looser ones on triples. The bases are jun-cc-pV(n+d)Z for H, B to F and Al to Cl, cc-pwCVnZ for the d block, and aug-cc-pwCVnZ less its highest diffuse shell for the heavier p block, with core potentials from Cu on. The d block's outer cores and the heavier p block's d shells are correlated, and other cores are frozen. On 14 small reactions of ours, the local approximation was 0.014 eV (0.6% of their mean size) from canonical CCSD(T) on average, and at most 0.04 eV (3%), and bound every complex a little too weakly.", "charges_and_bond_orders": "Charges, Wiberg's bond orders (both in intrinsic atomic orbitals) and frontier levels are ωB97M-V's in SMD. Atoms are numbered by their lines in that point's own structure, and angles are in degrees.", "free_energies": "A free energy adds to each method's energy the zero-point and thermal terms of a rigid rotor and harmonic oscillator, with Grimme's free-rotor entropy for soft modes, at 1 mol/L. Each state is the lowest arrangement that was found for it, with no symmetry number or entropy of conformers, so values are for one bond. Changes of conformer and of hydrogen bonds, the moves of protons away from an intermediate's centre or within the reactants' and products' complexes, and a metal's uptake of water are all taken to be fast.", "barriers_and_rates": "The barrier is the largest rise in free energy along the path, from the separate reactants, their complex, or any intermediate that is reached before that rise's top. B3LYP-D4, with estimated thermal terms, judges which minima off the path are so reached. But where such a minimum seemed deep enough to raise the barrier, and its way in lay within about 30 kJ/mol of that top, ωB97M-V at 25 °C settles it for all methods. Every method's barrier is along the path that is lowest by ωB97M-V, which needn't be its own lowest. Rates are Eyring's, with no tunnelling or recrossing. The continuum is that of pure water at 25 °C at every temperature, which is a rough stand-in for a hot or concentrated bath, and its own entropy is counted in the energy. Bringing molecules together costs a gas's entropy here, so a barrier from the separate reactants probably grows too fast with temperature, by roughly 15 kJ/mol in 100 K, and these rates give no reliable activation energy."}, "known_errors": "These calculations missed their check against measurements, in every method. On 31 measured rates of molecules in water, ωB97M-V's barriers are 13 kJ/mol (17%) off on average, which is over a hundredfold in rate. It orders 49 of 53 clearly different pairs of molecules' rates rightly, but its differences are about as far off as the measured ones are large. Against 19 etch rates of Si, Ge and their compounds, each taken as one site's barrier, it's 27 kJ/mol (30%) off, and orders only 16 of 21 clear pairs rightly, so it doesn't predict selectivities. Its 22 activation energies are 30 kJ/mol (51%) too low on average. No molecule tested an oxidation, fluoride's attack on Si, or any bond of Si or Ge but Si–O, and nothing tested HfO₂, ZrO₂, a low-k film or any III–V compound but AlN. For Si–N bonds, ωB97M-V's barriers are 38 kJ/mol (40%) too low on average against six etch rates of silicon nitride, and they wrongly make it faster than silica in dilute HF. In our own tests, three new searches in place of the one, with an earlier and less thorough way of following them up, moved 102 barriers by 4 kJ/mol (6%) on average, 13 of them by over 10, and by at most 26. Converging and vibrating the structures again in a triple-zeta basis on every atom moved 21 smaller cases' barriers by 1.2 kJ/mol (1.4%) on average, and by at most 4. The forces leave out the grid's response. Adding it, on a finer grid, moved 34 structures' free energies by 0.3 kJ/mol on average (0.4% of a typical barrier), and by at most 3.", "separate_reactants": {"about": "The zero of every level is the cluster alone at 1 mol/L, and the etchant together with its waters at 1 mol/L, each in the continuum.", "cluster": {"centre": "Si2", "centre's_charge": 1.8, "centre's_neighbours": [{"atoms": "Si2–N5", "group": "NH(Si), which leaves", "length_ang": 1.723, "bond_order": 0.75, "charge": -1.21, "hydrogen_bonds_accepted": 0}, {"atoms": "Si2–N1", "group": "NH₂", "length_ang": 1.705, "bond_order": 0.84, "charge": -1.05, "hydrogen_bonds_accepted": 0, "angle_from_the_leaving_atom": 107}, {"atoms": "Si2–N3", "group": "NH₂", "length_ang": 1.713, "bond_order": 0.81, "charge": -1.06, "hydrogen_bonds_accepted": 0, "angle_from_the_leaving_atom": 121}, {"atoms": "Si2–O4", "group": "OH", "length_ang": 1.667, "bond_order": 0.7, "charge": -0.92, "hydrogen_bonds_accepted": 0, "angle_from_the_leaving_atom": 100}], "highest_filled_eV": -9.376, "lowest_empty_eV": 0.776}, "etchant_with_its_waters": {"molecules": "F⁻ + 2 H₂O", "highest_filled_eV": -10.877, "imaginary_modes_counted_as_real_per_cm": ["32i"]}}, "mechanism": "associative: the centre takes a new group, and the bond breaks afterwards", "lowest_path_found": [{"point": "the reactants' complex", "molecules": "Si₂H₉N₃O + F⁻ + 2 H₂O", "free_energy_at_25_C_kJ_per_mol": {"ωB97M-V": 13.0, "PBE0-D3(BJ)": 7.9, "r²SCAN-D4": 3.9, "LC-ωPBE-D3(BJ)": 15.9, "CCSD(T)": 13.5, "ωB97M-V in C-PCM": 15.6}, "energy_without_thermal_terms_by_ωB97M-V_kJ_per_mol": -54.5, "centre": "Si2", "centre's_charge": 1.8, "centre's_neighbours": [{"atoms": "Si2–N5", "group": "NH(Si), which leaves", "length_ang": 1.722, "bond_order": 0.76, "charge": -1.2, "hydrogen_bonds_accepted": 0}, {"atoms": "Si2–N1", "group": "NH₂", "length_ang": 1.732, "bond_order": 0.76, "charge": -1.03, "hydrogen_bonds_accepted": 1, "angle_from_the_leaving_atom": 118}, {"atoms": "Si2–N3", "group": "NH₂", "length_ang": 1.727, "bond_order": 0.78, "charge": -1.03, "hydrogen_bonds_accepted": 1, "angle_from_the_leaving_atom": 111}, {"atoms": "Si2–O4", "group": "OH", "length_ang": 1.639, "bond_order": 0.77, "charge": -0.95, "hydrogen_bonds_accepted": 0, "angle_from_the_leaving_atom": 102}]}, {"point": "saddle 1", "what": "Between the two ends of its descents, Si2–F7 forms.", "unstable_mode_per_cm": "159i", "that_mode_mostly_changes": ["Si2–F7"], "free_energy_at_25_C_kJ_per_mol": {"ωB97M-V": 48.5, "PBE0-D3(BJ)": 52.6, "r²SCAN-D4": 45.2, "LC-ωPBE-D3(BJ)": 56.6, "CCSD(T)": 53.4, "ωB97M-V in C-PCM": 51.8}, "energy_without_thermal_terms_by_ωB97M-V_kJ_per_mol": -22.8, "centre": "Si2", "centre's_charge": 1.77, "centre's_neighbours": [{"atoms": "Si2–N5", "group": "NH(Si), which leaves", "length_ang": 1.731, "bond_order": 0.74, "charge": -1.19, "hydrogen_bonds_accepted": 0}, {"atoms": "Si2–N1", "group": "NH₂", "length_ang": 1.758, "bond_order": 0.73, "charge": -1.05, "hydrogen_bonds_accepted": 0, "angle_from_the_leaving_atom": 98}, {"atoms": "Si2–N3", "group": "NH₂", "length_ang": 1.751, "bond_order": 0.73, "charge": -1.0, "hydrogen_bonds_accepted": 1, "angle_from_the_leaving_atom": 119}, {"atoms": "Si2–O4", "group": "OH", "length_ang": 1.681, "bond_order": 0.7, "charge": -0.93, "hydrogen_bonds_accepted": 0, "angle_from_the_leaving_atom": 115}, {"atoms": "Si2–F7", "group": "F", "length_ang": 2.219, "bond_order": 0.21, "charge": -0.73, "hydrogen_bonds_accepted": 1, "angle_from_the_leaving_atom": 82}]}, {"point": "intermediate 1", "what": "an adduct", "molecules": "Si₂H₉N₃OF⁻ + 2 H₂O", "free_energy_at_25_C_kJ_per_mol": {"ωB97M-V": 21.5, "PBE0-D3(BJ)": 25.6, "r²SCAN-D4": 16.0, "LC-ωPBE-D3(BJ)": 29.8, "CCSD(T)": 21.3, "ωB97M-V in C-PCM": 20.5}, "energy_without_thermal_terms_by_ωB97M-V_kJ_per_mol": -50.4, "centre": "Si2", "centre's_charge": 1.78, "centre's_neighbours": [{"atoms": "Si2–N5", "group": "NH(Si), which leaves", "length_ang": 1.754, "bond_order": 0.7, "charge": -1.19, "hydrogen_bonds_accepted": 0}, {"atoms": "Si2–N1", "group": "NH₂", "length_ang": 1.78, "bond_order": 0.68, "charge": -1.0, "hydrogen_bonds_accepted": 1, "angle_from_the_leaving_atom": 117}, {"atoms": "Si2–N3", "group": "NH₂", "length_ang": 1.741, "bond_order": 0.78, "charge": -1.05, "hydrogen_bonds_accepted": 0, "angle_from_the_leaving_atom": 121}, {"atoms": "Si2–O4", "group": "OH", "length_ang": 1.789, "bond_order": 0.53, "charge": -0.92, "hydrogen_bonds_accepted": 1, "angle_from_the_leaving_atom": 90}, {"atoms": "Si2–F7", "group": "F", "length_ang": 1.785, "bond_order": 0.41, "charge": -0.67, "hydrogen_bonds_accepted": 0, "angle_from_the_leaving_atom": 87}]}, {"point": "saddle 2", "what": "Between the two ends of its descents, H22 moves from O9 to N5.", "unstable_mode_per_cm": "852i", "that_mode_mostly_changes": ["O9–H22", "N5–H22"], "free_energy_at_25_C_kJ_per_mol": {"ωB97M-V": 60.6, "PBE0-D3(BJ)": 59.8, "r²SCAN-D4": 47.8, "LC-ωPBE-D3(BJ)": 64.9, "CCSD(T)": 62.0, "ωB97M-V in C-PCM": 61.9}, "energy_without_thermal_terms_by_ωB97M-V_kJ_per_mol": -3.1, "centre": "Si2", "centre's_charge": 1.78, "centre's_neighbours": [{"atoms": "Si2–N5", "group": "NH₂(Si), which leaves", "length_ang": 1.945, "bond_order": 0.46, "charge": -1.03, "hydrogen_bonds_accepted": 0}, {"atoms": "Si2–N1", "group": "NH₂", "length_ang": 1.734, "bond_order": 0.79, "charge": -1.05, "hydrogen_bonds_accepted": 0, "angle_from_the_leaving_atom": 91}, {"atoms": "Si2–N3", "group": "NH₂", "length_ang": 1.733, "bond_order": 0.78, "charge": -1.06, "hydrogen_bonds_accepted": 0, "angle_from_the_leaving_atom": 91}, {"atoms": "Si2–O4", "group": "OH", "length_ang": 1.712, "bond_order": 0.62, "charge": -0.89, "hydrogen_bonds_accepted": 1, "angle_from_the_leaving_atom": 87}, {"atoms": "Si2–F7", "group": "F", "length_ang": 1.749, "bond_order": 0.46, "charge": -0.67, "hydrogen_bonds_accepted": 0, "angle_from_the_leaving_atom": 177}], "other_changing_bonds": [{"atoms": "N5–H22", "length_ang": 1.22, "bond_order": 0.51}, {"atoms": "O9–H22", "length_ang": 1.316, "bond_order": 0.35}]}, {"point": "intermediate 2", "what": "an adduct", "molecules": "Si₂H₁₀N₃OF + OH⁻ + H₂O", "free_energy_at_25_C_kJ_per_mol": {"ωB97M-V": 60.6, "PBE0-D3(BJ)": 61.6, "r²SCAN-D4": 51.5, "LC-ωPBE-D3(BJ)": 67.6, "CCSD(T)": 61.9, "ωB97M-V in C-PCM": 66.4}, "energy_without_thermal_terms_by_ωB97M-V_kJ_per_mol": -12.1, "centre": "Si2", "centre's_charge": 1.81, "centre's_neighbours": [{"atoms": "Si2–N5", "group": "NH₂(Si), which leaves", "length_ang": 2.131, "bond_order": 0.33, "charge": -0.97, "hydrogen_bonds_accepted": 0}, {"atoms": "Si2–N1", "group": "NH₂", "length_ang": 1.73, "bond_order": 0.79, "charge": -1.04, "hydrogen_bonds_accepted": 0, "angle_from_the_leaving_atom": 87}, {"atoms": "Si2–N3", "group": "NH₂", "length_ang": 1.751, "bond_order": 0.73, "charge": -1.02, "hydrogen_bonds_accepted": 1, "angle_from_the_leaving_atom": 87}, {"atoms": "Si2–O4", "group": "OH", "length_ang": 1.661, "bond_order": 0.73, "charge": -0.98, "hydrogen_bonds_accepted": 0, "angle_from_the_leaving_atom": 87}, {"atoms": "Si2–F7", "group": "F", "length_ang": 1.709, "bond_order": 0.49, "charge": -0.66, "hydrogen_bonds_accepted": 0, "angle_from_the_leaving_atom": 180}]}, {"point": "saddle 3", "what": "Between the two ends of its descents, Si2–N5 breaks and H14 moves from O4 to O9.", "unstable_mode_per_cm": "161i", "that_mode_mostly_changes": ["Si2–N5"], "free_energy_at_25_C_kJ_per_mol": {"ωB97M-V": 60.1, "PBE0-D3(BJ)": 61.7, "r²SCAN-D4": 50.6, "LC-ωPBE-D3(BJ)": 68.1, "CCSD(T)": 64.4, "ωB97M-V in C-PCM": 69.7}, "energy_without_thermal_terms_by_ωB97M-V_kJ_per_mol": -5.5, "note": "By ωB97M-V, with the thermal terms, it lies under a neighbouring minimum, and so is no barrier from that side.", "centre": "Si2", "centre's_charge": 1.82, "centre's_neighbours": [{"atoms": "Si2–N5", "group": "NH₂(Si), which leaves", "length_ang": 2.381, "bond_order": 0.21, "charge": -0.97, "hydrogen_bonds_accepted": 0}, {"atoms": "Si2–N1", "group": "NH₂", "length_ang": 1.718, "bond_order": 0.81, "charge": -1.05, "hydrogen_bonds_accepted": 0, "angle_from_the_leaving_atom": 84}, {"atoms": "Si2–N3", "group": "NH₂", "length_ang": 1.744, "bond_order": 0.74, "charge": -1.02, "hydrogen_bonds_accepted": 1, "angle_from_the_leaving_atom": 84}, {"atoms": "Si2–O4", "group": "OH", "length_ang": 1.633, "bond_order": 0.78, "charge": -0.98, "hydrogen_bonds_accepted": 0, "angle_from_the_leaving_atom": 83}, {"atoms": "Si2–F7", "group": "F", "length_ang": 1.685, "bond_order": 0.52, "charge": -0.64, "hydrogen_bonds_accepted": 0, "angle_from_the_leaving_atom": 177}], "other_changing_bonds": [{"atoms": "O4–H14", "length_ang": 1.067, "bond_order": 0.58}, {"atoms": "O9–H14", "length_ang": 1.435, "bond_order": 0.27}]}, {"point": "the products' complex", "molecules": "SiH₄N₂OF⁻ + SiH₅N + 2 H₂O", "free_energy_at_25_C_kJ_per_mol": {"ωB97M-V": 2.5, "PBE0-D3(BJ)": 0.7, "r²SCAN-D4": -6.3, "LC-ωPBE-D3(BJ)": 11.2, "CCSD(T)": 0.3, "ωB97M-V in C-PCM": 8.9}, "energy_without_thermal_terms_by_ωB97M-V_kJ_per_mol": -55.9, "centre": "Si2", "centre's_charge": 1.83, "centre's_neighbours": [{"atoms": "Si2–N5", "group": "NH₂(Si), which leaves", "length_ang": 3.872, "bond_order": 0, "charge": -1.02, "hydrogen_bonds_accepted": 1}, {"atoms": "Si2–N1", "group": "NH₂", "length_ang": 1.723, "bond_order": 0.76, "charge": -1.06, "hydrogen_bonds_accepted": 1}, {"atoms": "Si2–N3", "group": "NH₂", "length_ang": 1.722, "bond_order": 0.78, "charge": -1.07, "hydrogen_bonds_accepted": 0}, {"atoms": "Si2–O4", "group": "O", "length_ang": 1.587, "bond_order": 0.98, "charge": -1.11, "hydrogen_bonds_accepted": 2}, {"atoms": "Si2–F7", "group": "F", "length_ang": 1.654, "bond_order": 0.56, "charge": -0.62, "hydrogen_bonds_accepted": 0}]}], "barrier": {"at_25_C_kJ_per_mol": {"ωB97M-V": 60.6, "PBE0-D3(BJ)": 61.7, "r²SCAN-D4": 51.5, "LC-ωPBE-D3(BJ)": 68.1, "CCSD(T)": 64.4, "ωB97M-V in C-PCM": 69.7}, "range_over_the_methods_kJ_per_mol": 18.2, "that_range_as_percent_of_ωB97M-V's_barrier": 30, "by_ωB97M-V_it_runs": "from the separate reactants to saddle 2", "its_parts_by_ωB97M-V_kJ_per_mol": {"energy_in_a_vacuum": -69.7, "the_continuum": 66.6, "zero_point_energy": 6.1, "thermal_enthalpy": -5.3, "minus_T_times_entropy": 62.9}, "the_same_rise_by_the_structures'_B3LYP-D4_kJ_per_mol": 78.3}, "rates": [{"celsius": 25, "barrier_by_ωB97M-V_kJ_per_mol": 60.6, "log10_of_the_rate_per_second_with_1_mol_per_L_of_etchant": {"ωB97M-V": 2.2, "PBE0-D3(BJ)": 2.0, "r²SCAN-D4": 3.8, "LC-ωPBE-D3(BJ)": 0.9, "CCSD(T)": 1.5, "ωB97M-V in C-PCM": 0.6}, "log10_of_the_dilute_rate_constant_from_the_separate_reactants_by_ωB97M-V_L_per_mol_s": 2.2}, {"celsius": 80, "barrier_by_ωB97M-V_kJ_per_mol": 71.8, "log10_of_the_rate_per_second_with_1_mol_per_L_of_etchant": {"ωB97M-V": 2.2, "PBE0-D3(BJ)": 2.1, "r²SCAN-D4": 3.6, "LC-ωPBE-D3(BJ)": 1.2, "CCSD(T)": 1.7, "ωB97M-V in C-PCM": 0.9}}], "another_path": {"mechanism": "associative: the centre takes a new group, and the bond breaks afterwards", "points": ["the reactants' complex", "saddle 1", "intermediate 1", {"point": "saddle 4", "what": "Between the two ends of its descents, Si2–N5 breaks, H14 moves from O4 to O9 and H22 moves from O9 to N5.", "unstable_mode_per_cm": "957i", "that_mode_mostly_changes": ["O9–H22", "N5–H22"], "free_energy_at_25_C_kJ_per_mol": {"ωB97M-V": 65.0, "PBE0-D3(BJ)": 59.5, "r²SCAN-D4": 48.8, "LC-ωPBE-D3(BJ)": 68.5, "CCSD(T)": 64.6, "ωB97M-V in C-PCM": 67.6}, "energy_without_thermal_terms_by_ωB97M-V_kJ_per_mol": 1.4, "centre": "Si2", "centre's_charge": 1.79, "centre's_neighbours": [{"atoms": "Si2–N5", "group": "NH₂(Si), which leaves", "length_ang": 1.991, "bond_order": 0.44, "charge": -1.05, "hydrogen_bonds_accepted": 0}, {"atoms": "Si2–N1", "group": "NH₂", "length_ang": 1.73, "bond_order": 0.8, "charge": -1.04, "hydrogen_bonds_accepted": 0, "angle_from_the_leaving_atom": 90}, {"atoms": "Si2–N3", "group": "NH₂", "length_ang": 1.758, "bond_order": 0.72, "charge": -1.02, "hydrogen_bonds_accepted": 1, "angle_from_the_leaving_atom": 91}, {"atoms": "Si2–O4", "group": "OH", "length_ang": 1.69, "bond_order": 0.68, "charge": -0.95, "hydrogen_bonds_accepted": 0, "angle_from_the_leaving_atom": 89}, {"atoms": "Si2–F7", "group": "F", "length_ang": 1.735, "bond_order": 0.46, "charge": -0.67, "hydrogen_bonds_accepted": 0, "angle_from_the_leaving_atom": 179}], "other_changing_bonds": [{"atoms": "N5–H22", "length_ang": 1.238, "bond_order": 0.49}, {"atoms": "O9–H22", "length_ang": 1.284, "bond_order": 0.37}]}, "the products' complex"], "barrier_at_25_C_kJ_per_mol": {"ωB97M-V": 65.0, "PBE0-D3(BJ)": 59.5, "r²SCAN-D4": 48.8, "LC-ωPBE-D3(BJ)": 68.5, "CCSD(T)": 64.6, "ωB97M-V in C-PCM": 67.6}}, "net_reaction": {"about": "That bond's reaction with the neutral reagent, between separate molecules in the continuum with no explicit water, each at 1 mol/L but for water, which is pure. Against eight measured equilibria, ωB97M-V's net reactions are 28 kJ/mol (109%) too favourable for the four in which HF replaces a borate's OH, and 6 (47%) off on average for the rest. Against the NBS tables (Wagman et al., J. Phys. Chem. Ref. Data 11, Suppl. 2, 1982), ωB97M-V in SMD hydrates a lone HF 14 kJ/mol (43%) too weakly, and a water 4 kJ/mol (16%) too strongly, which by itself makes the side with HF too high.", "smiles": "F + N[Si](N)(O)N[SiH3] >> N[SiH3] + N[Si](N)(O)F", "free_energy_at_25_C_kJ_per_mol": {"ωB97M-V": -82.7, "PBE0-D3(BJ)": -78.6, "r²SCAN-D4": -87.0, "LC-ωPBE-D3(BJ)": -78.6, "CCSD(T)": -80.7, "ωB97M-V in C-PCM": -83.0}, "energy_without_thermal_terms_by_ωB97M-V_kJ_per_mol": -74.8}, "other_saddles_or_held_points": {"about": "These are the structures' own B3LYP-D4 energies, with no thermal terms, above the reactants' complex. None is on the paths above.", "list": [{"between": ["the reactants' complex", "an adduct"], "is_a_saddle": true, "energy_kJ_per_mol": 74.0, "changing_bonds_ang": ["Si–F 2.44"]}, {"between": ["the products' complex", "an adduct"], "is_a_saddle": true, "energy_kJ_per_mol": 97.4, "changing_bonds_ang": ["Si–N 1.97", "N–H 1.26", "O–H 1.26"]}]}, "starts_in_the_search": 10269, "series": ["Si–NHSiH₃, with NH₂ or OH on the centre, in which what changes is the number of OH groups on the centre", "Si(NH₂)₂(OH)–NHSiH₃ with each etchant"], "structures_ang": {"the separate cluster": ["N -0.468 0.579 2.081", "Si -0.015 0.574 0.437", "N 1.290 1.677 0.331", "O -1.118 1.071 -0.710", "N 0.180 -1.072 -0.034", "Si -0.251 -1.839 -1.521", "H -0.494 1.441 2.620", "H -1.112 -0.114 2.453", "H 1.650 1.953 -0.581", "H 2.042 1.643 1.017", "H -1.260 2.024 -0.802", "H 0.674 -1.667 0.631", "H -1.722 -1.955 -1.709", "H 0.326 -3.207 -1.509", "H 0.279 -1.109 -2.703"], "the reactants' complex": ["N -0.722 1.599 -0.782", "Si 0.388 0.430 -0.149", "N 0.395 0.732 1.552", "O -0.148 -1.059 -0.576", "N 1.994 0.419 -0.771", "Si 2.784 -0.802 -1.705", "F -2.395 -1.821 0.347", "O -1.297 -1.363 2.714", "O -3.316 0.657 0.143", "H -0.578 2.573 -0.511", "H -0.897 1.564 -1.787", "H -0.140 1.522 1.911", "H 1.278 0.656 2.054", "H -1.046 -1.374 -0.240", "H -2.475 1.076 -0.157", "H 2.066 -1.108 -2.971", "H 4.141 -0.301 -2.043", "H 2.929 -2.085 -0.968", "H -1.773 -1.606 1.880", "H -0.678 -0.661 2.407", "H 2.554 1.250 -0.583", "H -3.063 -0.297 0.234"], "saddle 1": ["N -1.131 -1.297 1.509", "Si 0.065 -0.047 1.194", "N -1.027 1.236 0.718", "O 0.832 0.105 2.682", "N 0.970 -0.875 -0.028", "Si 0.423 -2.182 -1.002", "F 1.548 1.544 0.756", "O 1.394 2.222 -1.763", "O -1.286 1.218 -2.039", "H -1.974 -1.025 2.015", "H -0.792 -2.170 1.910", "H -0.669 2.181 0.842", "H -1.966 1.178 1.113", "H 1.525 0.780 2.605", "H 1.815 -0.405 -0.343", "H 0.207 -3.445 -0.247", "H 1.478 -2.446 -2.019", "H -0.841 -1.899 -1.740", "H 0.506 1.885 -2.003", "H 1.478 1.979 -0.800", "H -1.315 0.292 -2.325", "H -1.238 1.172 -1.036"], "intermediate 1": ["N -1.147 0.730 -1.045", "Si 0.236 -0.383 -0.927", "N 0.820 -1.259 -2.314", "O -0.793 -1.738 -0.373", "N 1.094 -0.413 0.603", "Si 2.306 0.679 1.120", "F 1.289 0.980 -1.394", "O -2.174 -1.065 1.893", "O -1.692 1.719 1.453", "H -1.018 1.518 -1.678", "H -2.049 0.299 -1.245", "H 0.379 -2.120 -2.625", "H 1.293 -0.780 -3.074", "H -1.424 -2.041 -1.040", "H 0.798 -1.112 1.280", "H 3.558 0.656 0.313", "H 2.694 0.285 2.507", "H 1.871 2.102 1.196", "H -2.057 -0.091 1.888", "H -1.692 -1.351 1.075", "H -0.855 1.982 1.864", "H -1.437 1.402 0.525"], "saddle 2": ["N 0.165 1.615 -2.008", "Si 0.384 1.230 -0.331", "N 1.928 0.883 0.375", "O -1.013 1.171 0.657", "N 0.082 -0.660 -0.675", "Si -1.569 -1.212 -0.963", "F 0.575 2.931 0.028", "O -0.528 -0.534 2.866", "O 1.010 -2.021 1.254", "H 0.189 0.919 -2.745", "H 0.404 2.539 -2.356", "H 2.414 1.605 0.900", "H 2.151 -0.045 0.721", "H -1.270 2.045 0.984", "H 0.679 -0.938 -1.460", "H -2.224 -1.517 0.327", "H -1.502 -2.466 -1.760", "H -2.383 -0.234 -1.719", "H -0.779 0.119 2.179", "H 0.050 -1.166 2.349", "H 0.717 -2.935 1.128", "H 0.520 -1.329 0.248"], "intermediate 2": ["N 0.546 1.573 -1.791", "Si -0.542 0.414 -1.108", "N -1.882 0.825 -0.059", "O -0.188 -1.205 -1.226", "N 0.684 0.438 0.636", "Si 2.447 0.320 0.428", "F -1.515 0.394 -2.512", "O -2.555 -1.602 1.359", "O 0.012 -2.224 1.160", "H 1.093 2.211 -1.221", "H 0.268 2.025 -2.659", "H -1.706 1.395 0.766", "H -2.704 1.190 -0.538", "H -0.046 -1.693 -0.349", "H 0.444 1.229 1.243", "H 2.968 1.661 0.083", "H 2.747 -0.657 -0.637", "H 3.065 -0.128 1.700", "H -2.439 -0.760 0.853", "H 0.389 -0.436 1.125", "H 0.537 -3.005 1.385", "H -1.621 -1.966 1.362"], "saddle 3": ["N 0.357 1.474 -2.228", "Si -0.256 0.343 -1.089", "N -1.488 0.790 0.063", "O 0.656 -0.951 -0.688", "N 1.215 1.459 0.414", "Si 1.656 0.405 1.762", "F -1.347 -0.372 -2.156", "O -2.179 -1.718 1.330", "O -0.394 -3.126 -0.043", "H 0.160 1.318 -3.213", "H 1.203 2.017 -2.099", "H -1.293 1.507 0.757", "H -2.397 0.983 -0.356", "H 0.185 -1.879 -0.454", "H 2.040 1.696 -0.144", "H 0.472 -0.336 2.240", "H 2.166 1.224 2.896", "H 2.735 -0.506 1.329", "H -1.972 -0.821 0.972", "H 0.810 2.353 0.706", "H -0.787 -3.550 -0.820", "H -1.542 -2.310 0.821"], "the products' complex": ["N -0.113 -1.158 1.435", "Si 1.513 -0.712 1.081", "N 1.665 0.929 1.580", "O 1.909 -1.146 -0.393", "N -1.706 0.610 -0.619", "Si -2.038 2.233 -0.117", "F 2.551 -1.448 2.136", "O 0.616 -3.154 -1.512", "O 0.683 0.406 -2.240", "H -0.457 -2.050 1.084", "H -1.282 -0.008 0.090", "H 2.601 1.304 1.728", "H 1.090 1.628 1.113", "H -2.457 0.111 -1.097", "H -0.483 -0.985 2.369", "H -2.464 3.019 -1.301", "H -0.782 2.797 0.438", "H -3.096 2.376 0.924", "H 0.135 -2.749 -2.248", "H 1.108 -2.388 -1.080", "H -0.181 0.540 -1.784", "H 1.188 -0.156 -1.589"], "saddle 4": ["N 0.155 1.597 -2.041", "Si 0.438 1.247 -0.370", "N -0.763 1.280 0.913", "O 2.001 0.840 0.129", "N 0.067 -0.679 -0.713", "Si -1.534 -1.364 -0.916", "F 0.802 2.920 -0.084", "O 0.321 -0.284 3.064", "O 1.475 -1.728 1.085", "H -0.260 0.946 -2.699", "H 0.113 2.556 -2.371", "H -1.055 2.209 1.211", "H -1.583 0.679 0.876", "H 2.097 -0.088 0.424", "H 0.624 -0.907 -1.545", "H -2.244 -1.297 0.384", "H -1.431 -2.784 -1.336", "H -2.329 -0.628 -1.932", "H 0.772 -0.939 2.473", "H -0.057 0.352 2.405", "H 1.700 -2.645 0.875", "H 0.691 -1.282 0.170"]}, "run_times": ["search by a learned potential (OrbMol-v2) plus a model of solvation, 2 runs (15 to 22 atoms): 139 to 1,204 s each on 16 vCPUs (AMD EPYC).", "convergence of saddles, with the descents to their ends, by B3LYP-D4 in C-PCM water, in PySCF, 6 runs (22 atoms): 338 to 1,204 s each on 8 vCPUs (AMD EPYC).", "relaxation of the lowest candidates by B3LYP-D4 in C-PCM water, in PySCF, 4 runs (22 atoms): 231 to 273 s each on 8 vCPUs (AMD EPYC).", "vibrations by B3LYP-D4 in C-PCM water, in PySCF, 9 runs (15 to 22 atoms): 123 to 574 s each on 16 vCPUs (AMD EPYC).", "def2-TZVPD single points in PySCF, in four functionals in SMD water, and in ωB97M-V also in C-PCM and a vacuum, 14 runs (2 to 22 atoms): 11 to 1,102 s each on 4 vCPUs (AMD EPYC, Intel Xeon).", "relaxation of the lowest candidates by B3LYP-D4 in C-PCM water, in PySCF, 5 runs (2 to 15 atoms): 12 to 186 s each on 4 vCPUs (AMD EPYC, Intel Xeon).", "search by a learned potential (OrbMol-v2) plus a model of solvation, 4 runs (2 to 10 atoms): 11 to 398 s each on 4 vCPUs (AMD EPYC).", "vibrations by B3LYP-D4 in C-PCM water, in PySCF, 4 runs (2 to 10 atoms): 7 to 106 s each on 4 vCPUs (AMD EPYC)."]}